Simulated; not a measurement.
{"formula": "CeO2", "space_group": "Fm-3m", "property": "relaxed structure and ground state", "method": {"name": "AM05", "program": "VASP 6.6.1", "in_general": "The crystal is relaxed with density functional theory in VASP, a plane-wave PAW code, using AM05, a GGA functional, with spin. DFT starts from a learned potential's guess (PET-MAD or PET-OMat) where that lies near the starting structure, and from the starting structure too where the guess goes far. A few collinear magnetic orders are tried wherever a moment survives, and the relaxation keeps the starting symmetry unless such an order lowers it. All this is at 0 K, for perfectly ordered crystals, without zero-point energy, spin–orbit coupling, a Hubbard U or long-range dispersion forces. VASP gives the energies, forces and stresses, and our own optimiser moves the atoms and the cell, with the stress corrected for the finite cutoff."}, "values": {"volume_Å3_per_atom": 13.15, "density_g_per_cm3": 7.24, "band_gap_eV": 1.95, "least_direct_gap_eV": 2.04, "magnetic_order": "none"}, "structure": {"cell": {"a": 5.404}, "sites": [["Ce", "4a", 0, 0, 0], ["O", "8c", 0.25, 0.25, 0.25]], "relaxed_in": "AM05", "starting_structure": "a measured one from the Crystallography Open Database", "before_relaxation": {"space_group": "Fm-3m", "cell": {"a": 5.41}, "sites": [["Ce", "4a", 0, 0, 0], ["O", "8c", 0.25, 0.25, 0.25]]}}, "measured": ["Measured at 295 K: a = 5.410 Å (Artini et al., Inorganic Chemistry, 2015; COD 4343161). The relaxed volume is 0.3% smaller."], "notes_on_the_results": {"notes": ["Relaxed CeO₂: space group Fm-3m, 3 atoms in the primitive cell, 13.15 Å³ per atom, 7.24 g/cm³", "Neighbours: Ce has 8 O at 2.34 Å [CeO₈ cube]. O has 4 Ce at 2.34 Å. The shortest Ce–Ce distance is 3.82 Å.", "Elemental O couldn't be calculated in AM05, so there is no formation energy.", "Magnetism: no moments survive from a start with parallel spins.", "Band gap (AM05): 1.95 eV, indirect, from a point near k = (0.53, 0.53, 0) to L. The least direct gap is 2.04 eV, at a point near k = (0.55, 0.55, 0). Here k is in the reciprocal axes of the conventional cell."]}, "run_times": {"this_calculation": ["VASP, AM05 single point, 2 runs (3 atoms): 12 s (8×8×8 k-mesh) and 14 s (5×5×5 k-mesh, spin-polarised, light settings) on 16 vCPUs (AMD EPYC).", "The learned potential PET-OMat, finite-difference Hessian to precondition DFT's relaxation (3 atoms): 11 s on 4 vCPUs (AMD EPYC).", "VASP, AM05 relaxation (3 atoms, 5×5×5 k-mesh, 3 steps): 20 s on 16 vCPUs (Intel Xeon).", "VASP, AM05 single point with band energies (3 atoms, 6×6×6 k-mesh, bands at 91 k-points): 18 s on 16 vCPUs (AMD EPYC).", "Together these used 18 vCPU-minutes."]}}